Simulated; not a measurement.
{"formula": "Ru2TiSi", "space_group": "P4/mmm", "property": "electric field gradients and quadrupole couplings", "method": {"name": "r²SCAN", "program": "dft", "known_error": "In our tests on 74 crystals, 83 quadrupole couplings of various elements lay typically 10% from the measured ones, and within 25% four times in five, though small ones can be far off."}, "notes": ["The gradients are for atoms at rest. Vzz is the tensor's principal value of largest size. A coupling is the size of eQVzz/h, for the isotope's tabulated quadrupole moment Q (Stone, IAEA, INDC(NDS)-0833, 2021)."], "caution": "Some of these results are doubtful; see the notes after them.", "structure": {"cell": {"a": 4.179, "c": 3.032}, "sites": [["Ru", "2e", 0, 0.5, 0.5], ["Ti", "1a", 0, 0, 0], ["Si", "1c", 0.5, 0.5, 0]], "relaxed_in": "r²SCAN", "starting_structure": "a calculated one from the Open Quantum Materials Database"}, "values": {"sites": {"Ru": {"Vzz_1e21_V_per_m2": -3.48, "asymmetry": 0.54, "isotope": "101Ru", "quadrupole_coupling_size_MHz": 38.7, "highest_NQR_line_MHz": 11.1}, "Ti": {"Vzz_1e21_V_per_m2": -2.15, "asymmetry": 0.0, "Vzz_axis": "along c", "isotope": "49Ti", "quadrupole_coupling_size_MHz": 12.8, "highest_NQR_line_MHz": 2.75}, "Si": {"Vzz_1e21_V_per_m2": 2.13, "asymmetry": 0.0}}}, "ground_state": {"method": "r²SCAN", "program": "dft", "energy_above_hull_meV_per_atom": 79, "magnetic_order": "none"}, "notes_on_the_results": {"notes": ["At Ru and Si, a coarser mesh of k-points may change the gradient by up to a quarter, or by 0.04 × 10²¹ V/m² where it is small.", "The remaining notes are on the crystal's structure and ground state.", "The crystal lies 79 meV per atom above another structure of this formula, one from the Materials Project in space group Fm-3m."]}, "run_times": {"this_property": ["r²SCAN single point with electric field gradients (4 atoms, 18,772 k-points): 13 s on 16 vCPUs (AMD EPYC).", "r²SCAN single point with electric field gradients (4 atoms, 7,056 k-points): 18 s on 4 vCPUs (AMD EPYC).", "Together these used 4.7 vCPU-minutes."]}}